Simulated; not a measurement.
{"formula": "Ba2In3Ga4Sn", "space_group": "P-4m2", "property": "electric field gradients and quadrupole couplings", "method": {"name": "r²SCAN", "program": "dft", "known_error": "In our tests on 74 crystals, 83 quadrupole couplings of various elements lay typically 10% from the measured ones, and within 25% four times in five, though small ones can be far off."}, "notes": ["The gradients are for atoms at rest. Vzz is the tensor's principal value of largest size. A coupling is the size of eQVzz/h, for the isotope's tabulated quadrupole moment Q (Stone, IAEA, INDC(NDS)-0833, 2021). A site's number counts its element's sites in the structure's order.", "Spin–orbit coupling is left out, which can move the gradients at and beside In and Sn. In our tests it moved some heavy elements' by next to nothing, and Bi's in Bi₂Se₃ by over half.", "The remaining notes are on the crystal's structure and ground state.", "r²SCAN puts grey tin, the reference for Sn, about 0.1 eV per atom too far below white tin, the metal (against the real difference in Mehl et al., arXiv:2010.07168). So a metal's formation energy can be about 0.1 eV too high for each Sn atom, as our fit to measured intermetallics also finds, with a wide scatter. That changes its energy above the hull only where elemental Sn is a competing phase."], "caution": "Some of these results are doubtful; see the notes after them.", "values": {"sites": {"Ba": {"Vzz_1e21_V_per_m2": 2.25, "asymmetry": 0.27, "isotope": "137Ba", "quadrupole_coupling_size_MHz": 12.9, "highest_NQR_line_MHz": 6.5}, "In1": {"Vzz_1e21_V_per_m2": -8.86, "asymmetry": 0.0, "isotope": "115In", "quadrupole_coupling_size_MHz": 165, "highest_NQR_line_MHz": 27.6}, "In2": {"Vzz_1e21_V_per_m2": -0.5, "asymmetry": 0.28, "isotope": "115In", "quadrupole_coupling_size_MHz": 9.36, "highest_NQR_line_MHz": 1.55}, "Ga1": {"Vzz_1e21_V_per_m2": -5.93, "asymmetry": 0.0, "Vzz_axis": "along c", "isotope": "69Ga", "quadrupole_coupling_size_MHz": 24.5, "highest_NQR_line_MHz": 12.3}, "Ga2": {"Vzz_1e21_V_per_m2": -6.34, "asymmetry": 0.0, "Vzz_axis": "along c", "isotope": "69Ga", "quadrupole_coupling_size_MHz": 26.2, "highest_NQR_line_MHz": 13.1}, "Ga3": {"Vzz_1e21_V_per_m2": 3.29, "asymmetry": 0.45, "Vzz_axis": "at right angles to c", "isotope": "69Ga", "quadrupole_coupling_size_MHz": 13.6, "highest_NQR_line_MHz": 7.04}, "Sn": {"Vzz_1e21_V_per_m2": -15.0, "asymmetry": 0.0}}}, "structure": {"cell": {"a": 4.876, "c": 11.177}, "sites": [["Ba", "2g", 0, 0.5, 0.2568], ["In", "1a", 0, 0, 0], ["In", "2g", 0, 0.5, 0.6249], ["Ga", "1c", 0.5, 0.5, 0.5], ["Ga", "1d", 0, 0, 0.5], ["Ga", "2g", 0, 0.5, 0.8678], ["Sn", "1b", 0.5, 0.5, 0]], "relaxed_in": "r²SCAN", "starting_structure": "a calculated one from the Alexandria database"}, "ground_state": {"method": "r²SCAN", "program": "dft", "energy_above_hull_meV_per_atom": 29, "magnetic_order": "none"}, "notes_on_the_results": {"notes": ["By Löwdin's projections, Ga1's p orbital along the axis of Vzz holds 0.78 electrons, and the two across it 0.62 each on average; Ga2's p orbital along the axis of Vzz holds 0.78 electrons, and the two across it 0.62 each on average; Ga3's p orbital along the axis of Vzz holds 0.68 electrons, and the two across it 0.76 each on average. These counts move charge from anions to cations, so they compare only between sites with like neighbours, and to about 0.03 electron. In our tests an imbalance of under 0.2 electron followed the gradient poorly.", "At Ba, In1, In2 and Sn, a coarser mesh of k-points may change the gradient by up to a quarter, or by 0.04 × 10²¹ V/m² where it is small."]}, "run_times": {"this_property": ["r²SCAN single point with electric field gradients (10 atoms, 1,440 k-points): 25 s on 16 vCPUs (AMD EPYC).", "r²SCAN single point with electric field gradients (10 atoms, 648 k-points): 50 s on 4 vCPUs (AMD EPYC).", "r²SCAN single point (10 atoms, 300 k-points): 39 s on 4 vCPUs (AMD EPYC).", "Together these used 13 vCPU-minutes."]}}